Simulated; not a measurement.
{"formula": "BaScO2F", "space_group": "P4/mmm", "property": "spin–orbit splittings at the band edges", "method": {"name": "r²SCAN with spin–orbit coupling", "program": "dft", "known_error": "In our tests on 11 semiconductors with no atom heavier than tellurium, r²SCAN's split-off energies were typically 5% under the measured ones (in Carrier and Wei, arXiv:cond-mat/0403409), while its gaps are usually too narrow, and its spin splittings have had only one test against measurement (Sakano et al., arXiv:1205.3005)."}, "notes": ["The bands, and so the gap, were made self-consistent with spin–orbit coupling, with no atom moved.", "The crystal has an inversion, which with time reversal keeps every level twofold, so no band's spins are split.", "The remaining notes are on the crystal's structure and ground state.", "The gap in r²SCAN is typically 20 to 30% too narrow, by our tests."], "structure": {"cell": {"a": 4.164, "c": 4.161}, "sites": [["Ba", "1a", 0, 0, 0], ["Sc", "1d", 0.5, 0.5, 0.5], ["O", "2e", 0, 0.5, 0.5], ["F", "1c", 0.5, 0.5, 0]], "relaxed_in": "r²SCAN", "starting_structure": "a calculated one from the Alexandria database"}, "values": {"r²SCAN_gap_without_the_coupling_eV": 3.62, "r²SCAN_gap_with_the_coupling_eV": 3.61, "valence_top_at": "A", "conduction_bottom_at": "Γ", "valence_spin_splitting_meV": 0, "valence_spin_splitting_coefficient_α_eV_Å": 0, "conduction_spin_splitting_meV": 0, "conduction_spin_splitting_coefficient_α_eV_Å": 0}, "ground_state": {"method": "r²SCAN", "program": "dft", "energy_above_hull_meV_per_atom": 75, "magnetic_order": "none"}, "notes_on_the_results": {"notes": ["Without the coupling, neither edge is a threefold level that lies clear of the other bands, so no split-off energy is given."]}, "run_times": {"this_property": ["r²SCAN+SOC single point with band energies (5 atoms, 128 k-points, with a search for the band edges over many further k-points): 7 s on 16 vCPUs (AMD EPYC)."]}}